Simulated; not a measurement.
{"formula": "YBiO4", "space_group": "P2/c", "property": "point defect", "of": {"defect": "interstitial Bi"}, "method": {"name": "HSE06 supercell at one k-point, with the atoms held where r²SCAN left them after a search in PBEsol, and corrected for its size", "program": "VASP 6.6.1, with our DFT code for the band gap and the permittivities, and pydefect 0.10.1 for the correction"}, "notes": ["Charges from +5 to +1 were calculated, in a supercell of 72 atoms whose images lie 9.6 Å apart. There, at one mean-value k-point, away from Γ, VASP relaxed 19 defect structures with PBEsol, and then, with r²SCAN, the best at each charge that the defect held. A relaxation stops, often at its first step in the second functional, once it is predicted to gain under 4 meV more in the first or 8 meV in the second, and that gain is counted. One that runs out of steps may have up to 50 meV left. The size correction (after Kumagai and Oba) uses a static permittivity of 18 to 32 by axis.", "Only its likeliest places were calculated, so a lower one may have been missed. Only the nearest neighbours are listed, so longer bonds may be left out.", "The remaining notes are on the crystal's structure and ground state.", "The gap in r²SCAN is typically 20 to 30% too narrow, by our tests."], "caution": "Some of these results are doubtful; see the notes after them.", "structure": {"cell": {"a": 5.251, "b": 5.509, "c": 5.469, "beta": 94.39}, "sites": [["Y", "2e", 0, 0.2341, 0.25], ["Bi", "2f", 0.5, 0.7147, 0.25], ["O", "4g", 0.2442, 0.0593, 0.5709], ["O", "4g", 0.2529, 0.4508, 0.9779]], "relaxed_in": "r²SCAN", "starting_structure": "a calculated one, made by putting other elements into a structure from the Materials Project or the Crystallography Open Database and relaxing it with the learned potential PET-OMat"}, "values": {"host_band_gap_eV": 2.16, "stable_charges": null, "transition_levels": [{"charges": "+5/+3", "above_valence_band_eV": 1.24, "below_conduction_band_eV": 0.92}, {"charges": "+3/+1", "above_valence_band_eV": 1.91, "below_conduction_band_eV": 0.25}, {"charges": "+1/0", "above_valence_band_eV": null, "below_conduction_band_eV": null}]}, "ground_state": {"method": "r²SCAN", "program": "our DFT code", "energy_above_hull_meV_per_atom": 0, "magnetic_order": "none"}, "notes_on_the_results": {"notes": ["VASP then ran HSE06 on five of the defect's structures and on the perfect cell, with the atoms held. Those are the states that were stable in r²SCAN or might become so, and the hybrid hasn't tested any other charge. The valence-band top is the perfect cell's highest level, moved by r²SCAN's step from its k-point to the true top, and the gap of 2.2 eV is HSE06's by our DFT code. These values leave out spin–orbit coupling, which widens the ground state's gap by 0.03 eV.", "The study in r²SCAN has these doubts. No charge more negative than +1 was calculated. The defect may rearrange again to take more carriers, so which of those are stable isn't known. The hybrid ran only on its structures, so a level beside a charge of 0 isn't settled here either.", "As the Fermi level rises through the gap, the defect's charge seems to go from +5 to +3, then +1, then 0. (+5/+3) lies 1.24 eV above the valence-band top and 0.92 eV below the conduction-band bottom. It takes more than one electron at once, but there the charge +4 lies 0.07 eV higher, so near that a negative U isn't shown. (+3/+1) lies 1.91 eV above the valence-band top and 0.25 eV below the conduction-band bottom. It takes more than one electron at once (negative U), and there the charge +2 lies 0.15 eV higher by a hydrogen-like estimate. (+1/0) is shallow: no supercell had that charge, and a hydrogen-like model with a calculated band mass of 0.4 free-electron masses binds it by roughly 0.011 eV. No negative state was found to be stable in the gap.", "Counting from the valence-band top, the study from r²SCAN's energies, in the same gap, has (+5/+3) at 1.32 eV; (+3/+1) at 1.93 eV; (+1/0) shallow, about 0.011 eV from the conduction-band bottom by a hydrogen-like model. Not all of that study's levels are settled.", "At a charge of +3, it has 8 O at 2.28 to 2.50 Å. At a charge of +1, it has 8 O at 2.24 to 2.60 Å. At a charge of +5, it has 8 O at 2.17 to 2.30 Å.", "No run was made at a charge of 0, so a deeper state there isn't ruled out. No run was made at a negative charge, since the search stops where PBEsol shows no level of the defect's own for more electrons, so such a state isn't ruled out. At a charge of +5 the correction for the cell's size is 3.4 eV. It takes the charge as a point, and hasn't been tested here at so high a charge, so what rests on that state is less sure than usual. No search was made for a distortion that traps its electron on the host's atoms, and one so light is taken to stay free."], "on_the_method": {"known_error": "This sort of defect wasn't checked systematically, but donors' levels deeper than 0.1 eV were 0.3 eV from measured ones on average, and anion vacancies' 0.5 eV."}}, "run_times": {"this_property": ["Our DFT code, r²SCAN single point (12 atoms, 60 k-points): 5 s on 4 vCPUs (Intel Xeon 6975P-C).", "Our DFT code, HSE06 single point with band energies (12 atoms, 90 k-points, bands at 1 k-point): 70 s on 16 vCPUs (AMD EPYC).", "Our DFT code, r²SCAN single point with band energies (12 atoms, 126 k-points, bands at 4 k-points): 10 s on 4 vCPUs (AMD EPYC).", "Our DFT code, r²SCAN DFPT Γ-point phonons, permittivity and Born charges with their ground state (12 atoms, 150 k-points, further k-points of its own for the field's response): 2.1 min on 16 vCPUs (AMD EPYC).", "pydefect, finite-size charge corrections, 29 runs: 2 to 4 s each on 4 vCPUs, summing to 75 s.", "Its runs, timed or not, include those on the perfect crystal, and the semilocal search for the defect's structures."]}}